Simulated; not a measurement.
{"formula": "La3AlGe3", "space_group": "Imm2", "property": "magnetic ground state among collinear orders", "method": {"name": "r²SCAN", "program": "dft", "known_error": "On metals with no moment on V to Ni or in an f shell in our tests, it told rightly whether a magnet has a net moment or is an antiferromagnet in 4 of 7, gave moments to 7 of 18 that have no magnetic order, and made weak magnets' moments several times too large. Its competing phases and elements may have used any of our builds. Put on one zero, their energies agreed within 0.13 meV per atom in nine of ten, but about one magnetic run in fifty ended in another state."}, "notes": ["The moments are spins alone, and a site's is that within a sphere whose radius is about 0.4 of its atom's shortest bond.", "A label such as La1 counts that element's sites, in the structure's order.", "The polarisation is averaged over about 0.1 eV.", "r²SCAN can give a metal moments that are too large, or that the real one lacks, and can choose the wrong order."], "caution": "Some of these results are doubtful; see the notes after them.", "values": {"magnetic_order": "ferromagnetic", "kind_of_order_is_decided_in_this_method": false, "net_moment_μB_per_formula_unit": 0.97, "magnetisation_T": 0.063, "site_moments_μB": {"La1": 0.16, "La2": 0.16}, "spin_polarisation_at_fermi_level_percent": 3, "list_of_orders": [{"order": "parallel spins", "energy_meV_per_magnetic_atom": 0}, {"order": "spins opposed in all of the La1–La2 pairs at 7.05 Å", "energy_meV_per_magnetic_atom": 1.8}, {"order": "no moments", "energy_meV_per_magnetic_atom": 40}]}, "structure": {"cell": {"a": 4.161, "b": 4.545, "c": 19.055}, "sites": [["La", "2a", 0, 0, 0], ["La", "2a", 0, 0, 0.3702], ["La", "2b", 0, 0.5, 0.6812], ["Al", "2b", 0, 0.5, 0.2508], ["Ge", "2a", 0, 0, 0.5395], ["Ge", "2a", 0, 0, 0.8257], ["Ge", "2b", 0, 0.5, 0.1202]], "relaxed_in": "r²SCAN", "starting_structure": "a calculated one from the Alexandria database"}, "ground_state": {"method": "r²SCAN", "program": "dft", "energy_above_hull_meV_per_atom": 35}, "notes_on_the_results": {"notes": ["By their coarse meshes of k-points, the list's energies can be several meV off.", "The magnetic order is undecided, since the lowest states are too close to rank with confidence. One of them has opposed spins and no net moment, and the values are for another.", "This is the lowest state found from 12 collinear starts. The list's distances and energies, per magnetic atom, are from rougher runs with fewer k-points, on the structure relaxed from parallel spins. With the full k-points, and relaxed only where that promised a gain, the best other state lies 2.3 meV per magnetic atom higher. The atoms that count as magnetic here are 2/3 of the La."]}}